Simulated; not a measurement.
{"formula": "BaLaCuO2(BO3)", "space_group": "P4bm", "property": "Bader charges", "method": {"name": "r²SCAN, with Bader's analysis of the density", "program": "our DFT code", "known_error": "In our tests on over 100 crystals, our DFT code's and VASP's mean charges of an element differed by 0.01 e in the median, and by about 0.3 e at most, in perchlorates, where our DFT code's match a calculation with all the electrons."}, "notes": ["Sites are numbered by element in the order of the structure's list, and are given only where an element's atoms differ by 0.05 e or more.", "A Bader charge is not an oxidation state: in a salt it's usually smaller, and in an alloy it also counts how the atoms share the space.", "Our own script averages the atoms' charges, and gives any maximum of the density on a bond between two like atoms of a non-metal or metalloid to those atoms.", "The remaining notes are on the crystal's structure and ground state.", "r²SCAN can choose the wrong magnetic order, or give one to a crystal that really has none."], "caution": "The crystal's structure or ground state is in some doubt; see the notes after the results.", "structure": {"cell": {"a": 5.564, "c": 7.543}, "sites": [["Ba", "2a", 0, 0, 0], ["La", "2a", 0, 0, 0.495], ["Cu", "2b", 0.5, 0, 0.2656], ["B", "2b", 0.5, 0, 0.7664], ["O", "2b", 0.5, 0, 0.9501], ["O", "4c", 0.1541, 0.6541, 0.6789], ["O", "4c", 0.2518, 0.7518, 0.2838]], "relaxed_in": "r²SCAN", "starting_structure": "a measured one from the Crystallography Open Database"}, "values": {"mean_charges_e": {"Ba": 1.59, "La": 2.17, "Cu": 1.11, "B": 2.4, "O": -1.46}, "charges_of_unlike_sites_e": {"O1": -1.59, "O2": -1.57, "O3": -1.27}, "mean_basin_volumes_Å3": {"Ba": 22.3, "La": 17.3, "Cu": 10.0, "B": 1.5, "O": 13.1}}, "ground_state": {"method": "r²SCAN", "program": "our DFT code", "energy_above_hull_meV_per_atom": 0, "magnetic_order": "antiferromagnetic"}, "notes_on_the_results": {"notes": ["The remaining notes are on the crystal's structure and ground state.", "Without a U, the gap in r²SCAN of a compound with moments on an open d shell can be several times too narrow."]}, "run_times": {"this_property": ["Our DFT code, r²SCAN single point with Bader charges (18 atoms, 245 k-points, spin-polarised): 64 s on 16 vCPUs (Intel Xeon)."]}}